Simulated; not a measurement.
{"formula": "Li2WO3(TeO3)", "space_group": "P2_1/c", "property": "band gap", "method": {"name": "HSE06, without phonons or spin–orbit coupling, but for the values that name the coupling", "program": "dft"}, "notes": ["The change that spin–orbit coupling makes to the gap is from HSE06 made self-consistent with it.", "HSE06's band edges weren't searched for again with the coupling, so its gap with that may really be narrower."], "caution": "The crystal's structure or ground state is in some doubt; see the notes after the results.", "structure": {"cell": {"a": 5.39, "b": 12.977, "c": 8.507, "beta": 124.83}, "sites": [["Li", "4e", 0.0423, 0.0674, 0.2391], ["Li", "4e", 0.262, 0.1449, 0.0192], ["W", "4e", 0.4756, 0.0926, 0.7567], ["Te", "4e", 0.1805, 0.7041, 0.932], ["O", "4e", 0.1582, 0.0564, 0.7629], ["O", "4e", 0.1928, 0.6924, 0.7092], ["O", "4e", 0.2214, 0.2486, 0.6917], ["O", "4e", 0.3058, 0.0211, 0.1622], ["O", "4e", 0.314, 0.0928, 0.5087], ["O", "4e", 0.3299, 0.6569, 0.4678]], "relaxed_in": "r²SCAN", "starting_structure": "a measured one from the Crystallography Open Database"}, "values": {"band_gap_eV": 4.92, "gap_type": "direct", "valence_top_at": "Γ", "conduction_bottom_at": "Γ", "least_direct_gap_eV": 4.92, "band_gap_with_spin_orbit_eV": 4.8, "gap_type_with_spin_orbit": "indirect, but nearly direct", "least_direct_gap_with_spin_orbit_eV": 4.83}, "ground_state": {"method": "r²SCAN", "program": "dft", "energy_above_hull_meV_per_atom": 0, "band_gap_eV": 4.02, "band_gap_with_spin_orbit_eV": 3.9, "magnetic_order": "none"}, "notes_on_the_results": {"notes": ["The remaining notes are on the crystal's structure and ground state.", "The ground state's band edges weren't searched for again with spin–orbit coupling, so its gap with that may be too wide."], "on_the_method": {"known_error": "In our tests on 35 oxides of early transition metals to which it gave over 4 eV, HSE06's gap was always wider than the measured one, mostly an edge of absorption, by 1.0 eV on average."}}, "run_times": {"this_property": ["HSE06 single point with band energies (40 atoms, 12 k-points, bands at 7 k-points): 84 s on 16 vCPUs (AMD EPYC).", "HSE06 single point with band energies (40 atoms, 8 k-points, bands at 1 k-point): 23 s on 16 vCPUs (AMD EPYC).", "HSE06+SOC single point with band energies (40 atoms, 8 k-points, bands at 1 k-point): 89 s on 32 vCPUs (AMD EPYC).", "Together these used 76 vCPU-minutes."]}}